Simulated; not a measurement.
{"formula": "CaSe", "space_group": "Fm-3m", "property": "point defect", "of": {"defect": "Li on Ca's site"}, "method": {"name": "r²SCAN+rVV10 supercell at one k-point, searched from several starting structures in PBEsol, corrected for its size, and set against HSE06's band edges", "program": "VASP 6.6.1, with our DFT code for the band edges and the permittivity, and pydefect 0.10.1 for the correction", "known_error": "Twenty-four acceptors' levels were 0.26 eV from measured ones on average, and mostly too deep, and localised holes were up to 0.8 eV too deep; formation energies were 0.5 eV off for Schottky and Frenkel pairs, nearly all in halides, and a like calculation of neutral oxygen vacancies was 0.8 eV off."}, "notes": ["Charges from +1 to −1 were calculated, in a supercell of 54 atoms whose images lie 12.5 Å apart. There, at one mean-value k-point, away from Γ, VASP relaxed ten defect structures with PBEsol, and then, with r²SCAN+rVV10, the best at each charge that the defect held. A relaxation stops, often at its first step in the second functional, once it is predicted to gain under 4 meV more in the first or 8 meV in the second, and that gain is counted. One that runs out of steps may have up to 50 meV left. The size correction (after Kumagai and Oba) uses a static permittivity of 10.8.", "The remaining notes are on the crystal's structure and ground state.", "The gap in r²SCAN+rVV10 is typically 20 to 30% too narrow, by our tests."], "caution": "Some of these results are doubtful; see the notes after them.", "structure": {"cell": {"a": 5.908}, "sites": [["Ca", "4a", 0, 0, 0], ["Se", "4b", 0.5, 0.5, 0.5]], "relaxed_in": "r²SCAN+rVV10", "starting_structure": "a measured one from the Crystallography Open Database"}, "values": {"host_band_gap_eV": 2.97, "stable_charges": [0, -1], "further_charges_may_be_stable": true, "transition_levels": [{"charges": "0/-1", "above_valence_band_eV": 0.32, "below_conduction_band_eV": 2.65}], "formation_energy_with_fermi_level_at_valence_band_top_eV": {"+1": 1.8, "0": 1.17, "-1": 1.49}, "formation_energy_with_fermi_level_in_mid_gap_eV": 0.0, "growth_for_these_energies": {"favours_the_defect": "most", "chemical_potentials_from_elements_at_0_K_eV": {"Li": -2.13, "Ca": -4.67}, "in_equilibrium_with": ["elemental Se", "solid Li₂Se from the Materials Project"]}, "unpaired_electrons": {"0": 1, "-1": 0}}, "ground_state": {"method": "r²SCAN+rVV10", "program": "our DFT code", "energy_above_hull_meV_per_atom": 0, "magnetic_order": "none"}, "notes_on_the_results": {"notes": ["Aligned by the mean electrostatic potential, HSE06's valence-band top lies 0.29 eV below r²SCAN+rVV10's, and its conduction-band bottom 0.22 eV above r²SCAN+rVV10's, whose gap is 2.45 eV with the supercell's settings. Unless it is said below, a deep level stays put while those edges move, so its depth changes by that edge's shift.", "At the level (0/−1) the hole is localised on a single Se (one with 5 Ca and 1 Li neighbours), though it is at the point of spreading. Its energy is taken from the orbital that it empties, in the distorted cell with that orbital filled, since r²SCAN would spread it out, and moves with the valence-band top from r²SCAN to HSE06. In our tests holes that spread this far over their neighbours came out 0.2 to 0.3 eV too deep in a cell of the usual size. So this acceptor may really be shallow. It isn't known whether the defect can turn positive, since no starting structure put a second hole into the first one's distortion.", "At a charge of −1, it has 6 Se at 2.93 to 2.99 Å, where Ca had 6 Se at 2.95 Å. At a charge of 0 the defect has the localised hole. 50% of its orbital is on one Se. The Se's 5 bonds to Ca, of 2.93 Å, lengthen by between 0.06 and 0.19 Å, and its bond to Li, of 2.93 Å, lengthens by 0.36 Å.", "At a charge of +1 it or the atoms near it can rearrange, but the best such structure that was found misses being stable by 0.63 eV where it comes nearest: it has 6 Se at 2.60 to 3.11 Å, where Ca had 6 Se at 2.95 Å, and lies 0.5 Å off the site, and 2 Se atoms have moved 0.9 Å towards the defect's site, and two Se have formed a bond of 2.44 Å.", "The following capture's numbers are only for information, and aren't settled, since the carrier is loosely trapped, and in GaN such a one's emission came out 0.8 eV too low. At a charge of 0 the defect can capture an electron from the conduction-band bottom, which frees 2.65 eV. The atoms then move, by 1.9 amu^½ Å in mass-weighted distance, and give 0.44 eV to phonons, so the emission peaks at 2.21 eV. Of that relaxation, 0.19 eV is the correction for the cell's size, mostly for the ions' polarisation beyond it. The motion and its forces are only those within the cell. By the forces that set off that motion, the phonons' mean energy is 29 meV, and so the Huang–Rhys factor is 15. That makes the band 0.27 eV wide at half its height in the cold, and 0.37 eV at 300 K. The two states' parabolas cross 2.7 eV up, which is the classical barrier to capture without light. Any error in HSE06's gap passes into these energies.", "With the Fermi level less than 1.48 eV below the conduction-band bottom its energy is below zero, so it would form until it had pushed the Fermi level back.", "Only the nearest neighbours are listed, so longer bonds may be left out. HSE06 often makes so wide a gap too narrow, by a few tenths of an eV or, in the widest, by over 2 eV, so levels may lie further from one edge or both than is given, and one just inside the true gap may be missed. The edges' error also passes into the formation energies of charged states, and of those with a shallow or localised carrier."]}, "run_times": {"this_property": ["Our DFT code, r²SCAN single point, 2 runs (2 atoms): 4 s (6×6×6 k-mesh) and 4 s (9×9×9 k-mesh) on 4 vCPUs (AMD EPYC).", "Our DFT code, r²SCAN single point with band energies, 2 runs (2 atoms, 6×6×6 k-mesh): 4 s (bands at 46 k-points) and 4 s (bands at 6 k-points) on 4 vCPUs (AMD EPYC).", "Our DFT code, HSE06 single point (2 atoms, 6×6×6 k-mesh): 4 s on 16 vCPUs (AMD EPYC).", "Our DFT code, r²SCAN single point with band energies (2 atoms, 7×7×7 k-mesh, bands at 4 k-points): 4 s on 4 vCPUs (AMD EPYC).", "Our DFT code, r²SCAN DFPT Γ-point phonons, permittivity and Born charges with their ground state (2 atoms, 6×6×6 k-mesh, further k-points of its own for the field's response): 11 s on 4 vCPUs (AMD EPYC).", "pydefect, finite-size charge corrections, 15 runs: 2 to 3 s each on 4 vCPUs, summing to 36 s.", "Its runs, timed or not, include those on the perfect crystal, and any on an element, but not those behind its hull of competing phases."]}}